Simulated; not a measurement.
{"formula": "NH4V(NH3)O(PO4)", "space_group": "P2_1", "property": "surface energy and band edges", "of": {"face": "(1 0 -1)", "termination": "HO, with N at 0.98 Å beneath it as cut"}, "method": {"name": "r²SCAN+U+rVV10 (U = 1 eV on V) on a slab, with HSE06 for the band edges that are marked so", "program": "dft", "known_error": "Magnets with a gap are untested, and on ten faces of other crystals ionisation energies were on average 0.8 eV too low in r²SCAN and 0.4 eV off in HSE06, and up to 1.7 and 1.1 too low. No slab in those tests had a U."}, "notes": ["The slab was started in the crystal's magnetic order, and no other was tried at the face.", "The band edges are the crystal's own, and leave out the face's states in the gap.", "Layers, chains or molecules can stay where the learned potential left them, with forces under the limit, so the outer atoms' moves are unsure.", "The moments are sizes, for each element's outermost atoms, however deep those lie. Each is within a sphere whose radius is about 0.4 of its atom's shortest bond, so a change in that bond at the face changes the value by that alone.", "The cut isn't flat, but goes round some atoms.", "The cut breaks only hydrogen bonds, 7.7 H···O (1.75 to 2.02 Å) per nm², for the two new faces together.", "In the slab's middle, the orbitals that have a U started from the crystal's own filling. Near its faces they went on from a thinner slab's, which had started from that too. The free atoms were slightly shaken. The outer ions' other fillings weren't searched, and one may lie lower.", "The slab is bare and stoichiometric. A learned potential (PET-OMat) chose its cut and starting positions, from which r²SCAN+U+rVV10 relaxed it, with its middle held. A reconstruction may have been missed.", "The remaining notes are on the crystal's structure and ground state.", "r²SCAN+U+rVV10 can choose the wrong magnetic order, or give one to a crystal that really has none.", "A U can give moments to a compound with one d electron that really has none, as it does the metal SrVO₃, and VO₂, whose ions really pair."], "caution": "Some of these results are doubtful; see the notes after them.", "structure": {"cell": {"a": 6.727, "b": 4.869, "c": 8.317, "beta": 90.19}, "sites": [["V", "2a", 0.1472, 0, 0.3364], ["P", "2a", 0.1293, 0.0453, 0.7242], ["O", "2a", 0.0323, 0.7182, 0.1894], ["O", "2a", 0.0782, 0.7394, 0.7258], ["O", "2a", 0.1214, 0.1679, 0.5499], ["O", "2a", 0.3282, 0.1426, 0.245], ["O", "2a", 0.3334, 0.0849, 0.7991], ["N", "2a", 0.3333, 0.5652, 0.9837], ["N", "2a", 0.3351, 0.6898, 0.4396], ["H", "2a", 0.2052, 0.5927, 0.0502], ["H", "2a", 0.2608, 0.5191, 0.4774], ["H", "2a", 0.3479, 0.7272, 0.9057], ["H", "2a", 0.3243, 0.3865, 0.9163], ["H", "2a", 0.437, 0.6328, 0.3546], ["H", "2a", 0.4134, 0.7566, 0.5371], ["H", "2a", 0.4522, 0.5568, 0.0611]], "relaxed_in": "r²SCAN+U+rVV10 (U = 1 eV on V)", "starting_structure": "a measured one from the Crystallography Open Database", "slab": {"atoms": 96, "thickness_A": 15.7, "surface_cell": {"a": 4.87, "b": 10.68, "gamma": 90.0}}}, "values": {"surface_energy_J_per_m2": 0.32, "ionisation_energy_eV": 5.56, "electron_affinity_eV": 3.02, "ionisation_energy_hse06_eV": 6.61, "electron_affinity_hse06_eV": 2.38, "gap_at_face_eV": 2.29, "filled_surface_states_above_valence_top_eV": 0.25, "tensile_surface_stress_averaged_over_directions_N_per_m": 0.4, "outer_atoms_move_out_from_slab_middle_A": {"O": -0.01, "H": -0.3}, "moment_within_spheres_of_topmost_atoms_μB": {"V": 0.71}, "their_moment_within_spheres_in_the_crystal_μB": {"V": 0.71}}, "ground_state": {"method": "r²SCAN+U+rVV10", "program": "dft", "energy_above_hull_meV_per_atom": 0, "magnetic_order": "ferromagnetic", "kind_of_order_is_decided_in_this_method": false}, "notes_on_the_results": {"notes": ["In HSE06 the crystal and the slab may have their open shells in different states, so its band edges are less sure.", "The remaining notes are on the crystal's structure and ground state.", "The magnetic order is undecided, since the lowest states are too close to rank with confidence."]}, "run_times": {"this_property": ["The learned potential PET-OMat, first guess at the structure, which DFT may not use (32 atoms): 12 s on 4 vCPUs (AMD EPYC).", "The learned potential PET-OMat, screening and relaxations of candidate slabs, 4 runs: from 3.2 min (at most 96 atoms, 1 face) to 12 min (at most 96 atoms, 11 faces) on 16 vCPUs (AMD EPYC), summing to 25 min.", "r²SCAN+U+rVV10 relaxation in a fixed cell, 9 runs (spin-polarised): from 38 s (32 atoms, 45 k-points, 7 steps) to 2.9 min (96 atoms, 12 k-points, cell with vacuum, 8 steps) on 16 vCPUs, summing to 15 min.", "r²SCAN+U+rVV10 single point, 12 runs (spin-polarised): from 11 s (32 atoms, 60 k-points) to 1.9 min (96 atoms, 10 k-points, cell with vacuum) on 16 vCPUs, summing to 12 min.", "r²SCAN+U+rVV10 single point with band energies, 4 runs (spin-polarised): from 16 s (32 atoms, 45 k-points, bands at 1 k-point) to 3.8 min (96 atoms, 15 k-points, bands at 29 k-points, cell with vacuum) on 16 vCPUs (Intel Xeon), summing to 10 min.", "HSE06 single point with band energies (32 atoms, 45 k-points, bands at 3 k-points, spin-polarised): 96 s on 16 vCPUs (Intel Xeon).", "HSE06 single point, 3 runs (64 atoms, 6 k-points, spin-polarised, cell with vacuum): 14 to 50 min each on 16 vCPUs (Intel Xeon), summing to 91 min.", "Together these used 41 vCPU-hours.", "These runs were for 3 cuts of its faces together."]}}